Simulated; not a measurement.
{"conductor": "Ta (bcc)", "boundary": "Σ3 (441)/(225)[1-10] asymmetric tilt boundary", "disorientation_deg": 60.0, "series": ["The resistance of grain boundaries in Ta (bcc): the misorientation of the (111) twin, on other planes through [1-10]", "The resistance of the Σ3 (441)/(225)[1-10] asymmetric tilt boundary in cubic conductors"], "method": "Landauer transmission at zero bias between two semi-infinite perfect crystals, from plane-wave PAW DFT in our DFT code, in r²SCAN, PBEsol, LAK (the meta-GGA of Lebeda, Aschebrock and Kümmel) and PBEsol+SOC (with spin–orbit coupling), all on one structure. The junction's potential comes from a slab of 382 atoms, with about 15 Å or more of each crystal, k-points that span 38 Å or more, a Gaussian smearing of 0.1 eV and no search for lower electronic states. Each crystal's potential comes from a bulk run of its own. The plane waves fade out smoothly around 330 eV in r²SCAN, 300 eV in PBEsol, 570 eV in LAK and 300 eV in PBEsol+SOC. The conductance per area, G, is averaged over the electrons' energies at 300 K, with the atoms at rest, and is summed over 116 inequivalent k-points in r²SCAN, which the program refined. With G₁ and G₂ the perfect crystals' ballistic conductances, the specific resistance is 1/G − (1/G₁ + 1/G₂)/2, a formula that takes the arriving electrons' directions to be randomised. 1 fΩ m² is 10⁻¹⁵ Ω m². In r²SCAN, PBEsol, LAK and PBEsol+SOC we left out the program's second self-consistent run, at 300 K and on refined k-points.", "structure_found_by": "The clean boundary is flat, ordered and at 0 K. 9,185 trials on interatomic potentials, ranked by the learned potential PET-MAD, proposed its forms. r²SCAN relaxed the best in a periodic bicrystal, whose boundaries are about 13 Å apart, and this is the lowest that ended soundly, or the simplest that ties with it. It was then set between two perfect crystals at r²SCAN's lattice, which were held at the offset of that bicrystal's grains, and r²SCAN relaxed the 25 Å between them again, in a slab with about 7 Å or more of each.", "tests": "On 15 ordered grain boundaries in 11 conductors, 25 Å of each crystal in the slab changed the resistance by at most 0.5%. Relaxing a region about 10 Å thicker around each of those boundaries changed its resistance by at most 2%. As a second code, SIESTA with TBtrans repeated 200 of our smaller ordered boundaries in PBEsol, on the same structures and by the same formula. Of those, 95 had a guest, and 183 were drawn at random. It gave no result on 2 more. Our DFT code's whole resistance differed from SIESTA's by a median 1.3%, and by at most 20%.", "lab_check": "This method missed its lab check. As a share of what measured polycrystals show for each boundary crossed, which is itself uncertain by up to twofold, the median resistance of clean coincidence boundaries was about 90% in Al, 20% in Cu and 20% in Ni. Against less certain measurements it was about 50% in Au and 80% in Mo. Aluminium's coherent twin resisted 9 times as much as in its one measurement, in each of two programs. Earlier studies by this method missed too, as real boundaries in bulk metals resisted more than the calculated ones.", "doubts": ["Some of these results are doubtful; see the notes after them."], "results": {"r²SCAN": {"specific_resistance_fOhm_m2": 1.19, "conductance_per_fOhm_m2": 0.564, "perfect_crystal's_ballistic_conductance_per_fOhm_m2": {"lower grain": 1.71, "upper grain": 1.74}, "percent_of_channels_reflected": {"lower grain": 67.1, "upper grain": 67.5}, "percent_that_must_reflect_for_want_of_a_channel_at_the_same_wavevector_of_this_cell": {"lower grain": 3.0, "upper grain": 4.0}, "program's_estimate_of_the_k_sum's_error_in_the_conductance_percent": 0.5}, "PBEsol": {"specific_resistance_fOhm_m2": 1.1, "conductance_per_fOhm_m2": 0.6003, "perfect_crystal's_ballistic_conductance_per_fOhm_m2": {"lower grain": 1.76, "upper grain": 1.78}, "percent_of_channels_reflected": {"lower grain": 65.9, "upper grain": 66.3}, "percent_that_must_reflect_for_want_of_a_channel_at_the_same_wavevector_of_this_cell": {"lower grain": 3.0, "upper grain": 4.0}, "program's_estimate_of_the_k_sum's_error_in_the_conductance_percent": 0.6}, "LAK": {"specific_resistance_fOhm_m2": 1.34, "conductance_per_fOhm_m2": 0.5141, "perfect_crystal's_ballistic_conductance_per_fOhm_m2": {"lower grain": 1.63, "upper grain": 1.65}, "percent_of_channels_reflected": {"lower grain": 68.5, "upper grain": 68.8}, "percent_that_must_reflect_for_want_of_a_channel_at_the_same_wavevector_of_this_cell": {"lower grain": 3.0, "upper grain": 4.0}, "program's_estimate_of_the_k_sum's_error_in_the_conductance_percent": 0.4}, "PBEsol+SOC": {"specific_resistance_fOhm_m2": 1.11, "conductance_per_fOhm_m2": 0.5958, "perfect_crystal's_ballistic_conductance_per_fOhm_m2": {"lower grain": 1.75, "upper grain": 1.77}, "percent_of_channels_reflected": {"lower grain": 66.0, "upper grain": 66.4}, "percent_that_must_reflect_for_want_of_a_channel_at_the_same_wavevector_of_this_cell": {"lower grain": 3.0, "upper grain": 4.0}, "program's_estimate_of_the_k_sum's_error_in_the_conductance_percent": 0.5}}, "range_across_methods_as_percent_of_their_mean": 19.8, "resistivity_that_one_such_boundary_across_a_line_every_10_nm_would_add_uOhm_cm": {"r²SCAN": 11.9, "PBEsol": 11.0, "LAK": 13.4, "PBEsol+SOC": 11.1}, "copper_calculated_likewise": {"boundary": "Σ5 (210)[001] symmetric tilt boundary", "specific_resistance_fOhm_m2": {"r²SCAN": 0.142, "PBEsol": 0.14, "LAK": 0.146}, "this_boundary's_over_that": {"r²SCAN": 8.4, "PBEsol": 7.9, "LAK": 9.2}}, "the_boundary": {"about": "In r²SCAN, for the clean boundary in the periodic bicrystal. A bond joins atoms within 3.99 Å. An atom is disturbed if its neighbours lie, as a root mean square, over a tenth of the shortest bond from their places in either grain. The grains are distorted even in their middles, so the bicrystal's two boundaries interact. ", "lattice_constants_A": [3.305, 3.305, 3.305], "energy_J_m2": 1.21, "excess_volume_A3_per_A2": 0.23, "repeat's_area_A2": 125.5, "the_boundary's_plane_is": "no mirror or glide plane", "disturbed_atoms_per_nm2": 39.8, "net_bonds_missing_per_nm2": 6.4, "shortest_distances_A": {"bicrystal": {"Ta–Ta": 2.58}, "bulk": {"Ta–Ta": 2.86}}}, "its_electrons": {"method": "r²SCAN", "percent_reflected_at_0.15_eV_below_the_Fermi_level_at_it_and_0.15_eV_above": [67, 67, 67], "least_and_most_Bader_charge_e": {"between_the_crystals": {"Ta": [-0.27, 0.34]}, "in_the_lower_crystal": {"Ta": -0.01}}}, "structure": {"repeat_in_the_plane_A": [[9.3474, 0.0, 0.0], [2.3369, 13.4242, 0.0]], "lower_crystal": {"fills_the_heights_below_A": 1.074, "vectors_A": [[-4.6737, 0.0, 0.0], [-2.3369, -13.4242, 0.0], [-2.3369, -1.6272, 0.2876]], "atoms_A": [["Ta", 8.179, 12.611, 7.258]]}, "atoms_between_A": [["Ta", 3.507, 6.515, 1.215], ["Ta", 8.181, 6.511, 1.221], ["Ta", 1.172, 4.887, 1.501], ["Ta", 5.844, 4.885, 1.498], ["Ta", 8.183, 3.251, 1.792], ["Ta", 3.506, 3.255, 1.793], ["Ta", 5.84, 1.628, 2.092], ["Ta", 1.178, 1.629, 2.089], ["Ta", 3.508, 0.004, 2.384], ["Ta", 8.185, 0.01, 2.357], ["Ta", 3.509, 11.803, 2.665], ["Ta", 8.184, 11.802, 2.661], ["Ta", 10.521, 10.172, 2.939], ["Ta", 5.845, 10.177, 2.947], ["Ta", 8.182, 8.553, 3.22], ["Ta", 3.511, 8.554, 3.224], ["Ta", 5.846, 6.912, 3.525], ["Ta", 10.519, 6.916, 3.533], ["Ta", 3.507, 5.277, 3.807], ["Ta", 8.184, 5.27, 3.804], ["Ta", 1.181, 3.663, 4.107], ["Ta", 5.838, 3.662, 4.103], ["Ta", 8.187, 2.037, 4.394], ["Ta", 3.51, 2.037, 4.414], ["Ta", 5.839, 0.412, 4.67], ["Ta", 1.186, 0.41, 4.677], ["Ta", 5.85, 12.225, 4.981], ["Ta", 10.529, 12.222, 4.918], ["Ta", 3.518, 10.589, 5.25], ["Ta", 8.193, 10.583, 5.243], ["Ta", 10.534, 8.951, 5.528], ["Ta", 5.849, 8.959, 5.523], ["Ta", 8.193, 7.321, 5.778], ["Ta", 3.513, 7.324, 5.781], ["Ta", 5.847, 5.688, 6.108], ["Ta", 1.182, 5.701, 6.124], ["Ta", 3.504, 4.07, 6.419], ["Ta", 8.189, 4.077, 6.396], ["Ta", 1.181, 2.434, 6.683], ["Ta", 5.834, 2.434, 6.676], ["Ta", 8.189, 0.829, 6.958], ["Ta", 3.502, 0.796, 7.089], ["Ta", 8.198, 12.629, 7.236], ["Ta", 3.51, 12.622, 7.264], ["Ta", 10.53, 11.003, 7.51], ["Ta", 5.86, 11.016, 7.536], ["Ta", 8.188, 9.333, 7.82], ["Ta", 3.552, 9.317, 7.84], ["Ta", 5.884, 7.719, 8.045], ["Ta", 10.532, 7.745, 8.101], ["Ta", 8.223, 6.142, 8.412], ["Ta", 3.511, 6.173, 8.407], ["Ta", 5.818, 4.439, 8.697], ["Ta", 1.206, 4.456, 8.71], ["Ta", 8.184, 2.908, 8.938], ["Ta", 3.495, 2.849, 9.013], ["Ta", 5.801, 1.257, 9.282], ["Ta", 1.185, 1.262, 9.304], ["Ta", 10.51, 13.036, 9.519], ["Ta", 8.264, 11.39, 9.695], ["Ta", 3.426, 11.403, 9.747], ["Ta", 5.792, 9.693, 9.988], ["Ta", 10.609, 9.777, 10.05], ["Ta", 5.797, 12.786, 10.07], ["Ta", 5.966, 6.509, 10.502], ["Ta", 10.417, 6.531, 10.575], ["Ta", 8.29, 8.376, 10.756], ["Ta", 3.502, 4.863, 10.881], ["Ta", 8.176, 4.944, 10.97], ["Ta", 3.546, 7.919, 11.007], ["Ta", 8.167, 1.685, 11.297], ["Ta", 5.88, 3.331, 11.586], ["Ta", 3.453, 1.748, 11.607], ["Ta", 1.097, 3.394, 11.627], ["Ta", 5.853, 0.081, 11.805], ["Ta", 1.011, 0.015, 11.848], ["Ta", 7.25, 10.816, 12.144], ["Ta", 4.151, 10.598, 12.243], ["Ta", 10.349, 11.575, 12.289], ["Ta", 6.052, 8.421, 12.629], ["Ta", 10.6, 8.689, 12.653], ["Ta", 5.039, 5.931, 13.039], ["Ta", 2.11, 6.051, 13.056], ["Ta", 5.742, 12.867, 13.192], ["Ta", 8.31, 6.455, 13.437], ["Ta", 8.173, 3.616, 13.481], ["Ta", 3.5, 3.653, 13.575], ["Ta", 8.12, 0.692, 13.681], ["Ta", 3.619, 8.378, 14.105], ["Ta", 8.342, 9.228, 14.143], ["Ta", 5.274, 1.533, 14.337], ["Ta", 1.665, 1.518, 14.359], ["Ta", 8.24, 12.161, 14.456], ["Ta", 3.369, 12.069, 14.473], ["Ta", 1.052, 4.333, 14.983], ["Ta", 5.816, 10.332, 14.999], ["Ta", 5.99, 4.297, 15.028], ["Ta", 6.019, 7.321, 15.317], ["Ta", 10.491, 7.326, 15.324], ["Ta", 10.661, 10.161, 15.469], ["Ta", 3.542, 5.597, 15.788], ["Ta", 5.849, 13.088, 15.94], ["Ta", 10.521, 12.907, 15.983], ["Ta", 8.21, 2.433, 16.077], ["Ta", 3.512, 2.587, 16.262], ["Ta", 8.218, 5.317, 16.376], ["Ta", 8.25, 8.135, 16.711], ["Ta", 3.559, 8.176, 16.831], ["Ta", 8.169, 10.957, 16.961], ["Ta", 3.604, 10.973, 17.031], ["Ta", 1.18, 0.427, 17.24], ["Ta", 5.87, 0.429, 17.24], ["Ta", 1.153, 3.249, 17.561], ["Ta", 5.9, 3.256, 17.571], ["Ta", 5.85, 6.084, 17.819], ["Ta", 1.253, 6.055, 17.835], ["Ta", 5.942, 8.972, 18.06], ["Ta", 10.525, 8.937, 18.116], ["Ta", 5.882, 11.817, 18.445], ["Ta", 10.544, 11.765, 18.451], ["Ta", 3.533, 1.206, 18.721], ["Ta", 8.211, 1.205, 18.72], ["Ta", 3.532, 4.105, 18.925], ["Ta", 8.218, 4.07, 18.967], ["Ta", 8.217, 6.902, 19.271], ["Ta", 3.562, 6.934, 19.289], ["Ta", 3.556, 9.748, 19.558], ["Ta", 8.214, 9.767, 19.573], ["Ta", 3.542, 12.63, 19.856], ["Ta", 8.216, 12.628, 19.842], ["Ta", 1.2, 2.052, 20.142], ["Ta", 5.874, 2.05, 20.132], ["Ta", 1.2, 4.886, 20.432], ["Ta", 5.887, 4.897, 20.422], ["Ta", 10.553, 7.73, 20.705], ["Ta", 5.889, 7.744, 20.701], ["Ta", 10.554, 10.581, 21.002], ["Ta", 5.879, 10.589, 20.995], ["Ta", 8.213, 0.009, 21.294], ["Ta", 3.543, 0.023, 21.307], ["Ta", 8.213, 2.859, 21.561], ["Ta", 3.543, 2.873, 21.56], ["Ta", 8.217, 5.707, 21.866], ["Ta", 3.549, 5.704, 21.843], ["Ta", 8.215, 8.543, 22.154], ["Ta", 3.548, 8.553, 22.17], ["Ta", 8.213, 11.397, 22.433], ["Ta", 3.549, 11.399, 22.437], ["Ta", 5.883, 0.83, 22.727], ["Ta", 1.202, 0.824, 22.724], ["Ta", 5.88, 3.668, 23.012], ["Ta", 1.211, 3.666, 23.011], ["Ta", 5.88, 6.515, 23.289], ["Ta", 1.214, 6.515, 23.29], ["Ta", 5.885, 9.366, 23.59], ["Ta", 10.553, 9.363, 23.59], ["Ta", 5.883, 12.214, 23.886], ["Ta", 10.556, 12.212, 23.877], ["Ta", 3.546, 1.645, 24.152], ["Ta", 8.219, 1.641, 24.161], ["Ta", 3.548, 4.495, 24.442], ["Ta", 8.221, 4.493, 24.451], ["Ta", 3.55, 7.344, 24.744], ["Ta", 8.221, 7.344, 24.742], ["Ta", 3.546, 10.186, 25.021], ["Ta", 8.222, 10.188, 25.026], ["Ta", 3.546, 13.028, 25.319], ["Ta", 8.222, 13.029, 25.318], ["Ta", 1.212, 2.452, 25.606], ["Ta", 5.884, 2.451, 25.609], ["Ta", 1.213, 5.295, 25.891], ["Ta", 5.885, 5.296, 25.895], ["Ta", 10.56, 8.146, 26.181], ["Ta", 5.886, 8.146, 26.188]], "upper_crystal": {"fills_the_heights_above_A": 26.325, "vectors_A": [[4.6737, 0.0, 0.0], [2.3369, 13.4242, 0.0], [0.0, 2.8476, 0.2876]], "atoms_A": [["Ta", 12.897, 15.476, 20.141]]}}, "notes_on_the_results": {"doubts": ["Its disturbed atoms lie in separate layers, or spread over more than 9 Å, so it may include a fault beside the named boundary, and its values are those of the whole.", "A lower candidate was set aside, since its grains had distorted to their middles or its relaxation hadn't ended.", "The bicrystal in which it was searched was distorted even in its grains' middles, so thicker grains may have another form."]}, "run_times": ["r²SCAN relaxation between two leads, in our DFT code (270 atoms): 78 s on one H100.", "r²SCAN transmission in our DFT code (382 atoms): 960 s on one H100.", "PBEsol transmission in our DFT code (382 atoms): 897 s on one H100.", "LAK transmission in our DFT code (382 atoms): 3,748 s on one H100.", "transmission in our DFT code, with no result as it ran out of memory: 214 s on one H100.", "PBEsol+SOC transmission in our DFT code, in which at least one calculation stopped for want of memory: 2 s on 32 vCPUs (AMD EPYC).", "PBEsol+SOC transmission in our DFT code (382 atoms): 6,642 s on one H100."]}